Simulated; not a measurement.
{"formula": "BaRh6Sb4", "space_group": "P-6m2", "property": "electric field gradients and quadrupole couplings", "method": {"name": "r²SCAN", "program": "dft", "known_error": "In our tests on 74 crystals, 83 quadrupole couplings of various elements lay typically 10% from the measured ones, and within 25% four times in five, though small ones can be far off."}, "notes": ["The gradients are for atoms at rest. Vzz is the tensor's principal value of largest size. A coupling is the size of eQVzz/h, for the isotope's tabulated quadrupole moment Q (Stone, IAEA, INDC(NDS)-0833, 2021). A site's number counts its element's sites in the structure's order.", "Spin–orbit coupling is left out, which can move the gradients at and beside Sb. In our tests it moved some heavy elements' by next to nothing, and Bi's in Bi₂Se₃ by over half."], "caution": "Some of these results are doubtful; see the notes after them.", "structure": {"cell": {"a": 7.626, "c": 4.116}, "sites": [["Ba", "1a", 0, 0, 0], ["Rh", "3j", 0.5353, 0.4647, 0], ["Rh", "3k", 0.2055, 0.7945, 0.5], ["Sb", "1c", "1/3", "2/3", 0], ["Sb", "3k", 0.8058, 0.1942, 0.5]], "relaxed_in": "r²SCAN", "starting_structure": "a calculated one, made by putting other elements into a structure from the Materials Project or the Crystallography Open Database and relaxing it with the learned potential PET-OMat"}, "values": {"sites": {"Ba": {"Vzz_1e21_V_per_m2": -3.07, "asymmetry": 0.0, "isotope": "137Ba", "quadrupole_coupling_size_MHz": 17.5, "highest_NQR_line_MHz": 8.77}, "Rh1": {"Vzz_1e21_V_per_m2": 0.87, "asymmetry": 0.23}, "Rh2": {"Vzz_1e21_V_per_m2": 3.46, "asymmetry": 0.51}, "Sb1": {"Vzz_1e21_V_per_m2": -2.81, "asymmetry": 0.0, "Vzz_axis": "along c", "isotope": "121Sb", "quadrupole_coupling_size_MHz": 36.9, "highest_NQR_line_MHz": 11.1}, "Sb2": {"Vzz_1e21_V_per_m2": 10.5, "asymmetry": 0.69, "Vzz_axis": "at right angles to c", "isotope": "121Sb", "quadrupole_coupling_size_MHz": 137, "highest_NQR_line_MHz": 38.2}}}, "ground_state": {"method": "r²SCAN", "program": "dft", "energy_above_hull_meV_per_atom": 25, "magnetic_order": "none"}, "notes_on_the_results": {"notes": ["By Löwdin's projections, Sb1's p orbital along the axis of Vzz holds 1.08 electrons, and the two across it 1.07 each on average; Sb2's p orbital along the axis of Vzz holds 1.01 electrons, and the two across it 1.12 each on average. These counts move charge from anions to cations, so they compare only between sites with like neighbours, and to about 0.03 electron. In our tests an imbalance of under 0.2 electron followed the gradient poorly.", "At Ba, Rh1 and Rh2, a coarser mesh of k-points may change the gradient by up to a quarter, or by 0.04 × 10²¹ V/m² where it is small."]}, "run_times": {"this_property": ["r²SCAN single point with electric field gradients (11 atoms, 1,296 k-points): 20 s on 16 vCPUs (AMD EPYC).", "r²SCAN single point with electric field gradients (11 atoms, 588 k-points): 39 s on 4 vCPUs (AMD EPYC).", "r²SCAN single point (11 atoms, 588 k-points): 54 s on 4 vCPUs (AMD EPYC).", "Together these used 12 vCPU-minutes."]}}